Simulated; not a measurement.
{"formula": "Mg3In2S6", "space_group": "R3", "property": "spin–orbit splittings at the band edges", "method": {"name": "r²SCAN with spin–orbit coupling", "program": "dft", "known_error": "In our tests on 11 semiconductors with no atom heavier than tellurium, r²SCAN's split-off energies were typically 5% under the measured ones (in Carrier and Wei, arXiv:cond-mat/0403409), while its gaps are usually too narrow, and its spin splittings have had only one test against measurement (Sakano et al., arXiv:1205.3005)."}, "notes": ["The bands, and so the gap, were made self-consistent with spin–orbit coupling, with no atom moved.", "The remaining notes are on the crystal's structure and ground state.", "The gap in r²SCAN+rVV10 is typically 20 to 30% too narrow, by our tests."], "structure": {"cell": {"a": 6.942, "c": 19.256}, "sites": [["Mg", "9b", 0.0017, 0.321, 0], ["In", "3a", 0, 0, 0.1631], ["In", "3a", 0, 0, 0.5002], ["S", "3a", 0, 0, 0.294], ["S", "3a", 0, 0, 0.6294], ["S", "3a", 0, 0, 0.9594], ["S", "9b", 0.0149, 0.3456, 0.4613]], "relaxed_in": "r²SCAN+rVV10", "starting_structure": "a calculated one, made by putting other elements into a structure from the Materials Project or the Crystallography Open Database and relaxing it with the learned potential PET-OMat"}, "values": {"r²SCAN_gap_without_the_coupling_eV": 2.1, "r²SCAN_gap_with_the_coupling_eV": 2.1, "valence_top_at": "Γ", "conduction_bottom_at": "Γ", "valence_spin_splitting_meV": 0, "valence_spin_splitting_coefficient_α_eV_Å": "under 0.05", "conduction_spin_splitting_meV": 0, "conduction_spin_splitting_coefficient_α_eV_Å": "under 0.05"}, "ground_state": {"method": "r²SCAN+rVV10", "program": "dft", "energy_above_hull_meV_per_atom": 78, "magnetic_order": "none"}, "notes_on_the_results": {"notes": ["Without the coupling, neither edge is a threefold level that lies clear of the other bands, so no split-off energy is given.", "Spins at the valence edge: the band's two branches lie within 1 meV of each other. Near Γ they have no splitting that is linear in k, or one with a coefficient under 0.05 eV Å. The fit gives about 0.011, which is too small to be resolved here.", "Spins at the conduction edge: the band's two branches lie within 1 meV of each other. Near Γ they have no splitting that is linear in k, or one with a coefficient under 0.05 eV Å. The fit gives about 0.005, which is too small to be resolved here."]}, "run_times": {"this_property": ["r²SCAN single point, 2 runs (11 atoms): 7 s (50 k-points) and 15 s (162 k-points) on 4 vCPUs.", "r²SCAN single point with band energies, 2 runs (11 atoms, 50 k-points): 7 s (bands at 3 k-points) and 25 s (bands at 40 k-points) on 4 vCPUs (AMD EPYC).", "r²SCAN+SOC single point with band energies (11 atoms, 50 k-points, with a search for the band edges over many further k-points): 21 s on 16 vCPUs (AMD EPYC).", "Together these used 9.2 vCPU-minutes."]}}